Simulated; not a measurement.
{"formula": "ZnMnAlS4", "space_group": "Imma", "property": "electric field gradients and quadrupole couplings", "method": {"name": "r²SCAN", "program": "dft", "known_error": "In our tests on 74 crystals, none a known magnet or with a U, 83 quadrupole couplings lay typically 10% from the measured ones, but small ones can be far off, and in four salts with nearly degenerate d orbitals Fe's Mössbauer splittings were mostly 1.6 to 3 times too large."}, "notes": ["The gradients are for atoms at rest. Vzz is the tensor's principal value of largest size. A coupling is the size of eQVzz/h, for the isotope's tabulated quadrupole moment Q (Stone, IAEA, INDC(NDS)-0833, 2021). A site's number counts its element's sites in the structure's order.", "The gradients are those of the magnetic state, whose order, uneven filling of the orbitals or slight distortion can give a site a gradient or an asymmetry that the structure's symmetry forbids. Where it makes a site's atoms differ, the largest is given. An NQR line leaves out the hyperfine field of that order, which would split it.", "The remaining notes are on the crystal's structure and ground state.", "Without a U, r²SCAN can turn an insulating sulfide or selenide with moments into a metal, as r²SCAN did GaV₄S₈ in our tests, though most such metals had no gap in HSE06 either.", "r²SCAN can give a metal moments that are too large, or that the real one lacks, and can choose the wrong order."], "caution": "Some of these results are doubtful; see the notes after them.", "values": {"sites": {"Zn": {"Vzz_1e21_V_per_m2": -0.42, "asymmetry": 0.12, "isotope": "67Zn", "quadrupole_coupling_size_MHz": 1.24, "highest_NQR_line_MHz": 0.372}, "Mn": {"Vzz_1e21_V_per_m2": 1.37, "asymmetry": 0.15, "isotope": "55Mn", "quadrupole_coupling_size_MHz": 11.0, "highest_NQR_line_MHz": 3.28}, "Al": {"Vzz_1e21_V_per_m2": -0.65, "asymmetry": 0.48, "Vzz_axis": "along c (towards a neighbouring S)", "isotope": "27Al", "quadrupole_coupling_size_MHz": 2.29, "highest_NQR_line_MHz": 0.659}, "S1": {"Vzz_1e21_V_per_m2": -2.4, "asymmetry": 0.99, "isotope": "33S", "quadrupole_coupling_size_MHz": 4.03, "highest_NQR_line_MHz": 2.33}, "S2": {"Vzz_1e21_V_per_m2": 3.08, "asymmetry": 0.62, "isotope": "33S", "quadrupole_coupling_size_MHz": 5.17, "highest_NQR_line_MHz": 2.74}}}, "structure": {"cell": {"a": 7.153, "b": 7.178, "c": 9.914}, "sites": [["Zn", "4e", 0, 0.25, 0.626], ["Mn", "4c", 0.25, 0.25, 0.25], ["Al", "4a", 0, 0, 0], ["S", "8h", 0, 0.0151, 0.2407], ["S", "8i", 0.2291, 0.25, 0.0068]], "relaxed_in": "r²SCAN", "starting_structure": "a calculated one from the Alexandria database"}, "ground_state": {"method": "r²SCAN", "program": "dft", "energy_above_hull_meV_per_atom": 23, "magnetic_order": "ferromagnetic"}, "notes_on_the_results": {"notes": ["By Löwdin's projections, Al's p orbital along the axis of Vzz holds 0.58 electrons, and the two across it 0.57 each on average. These counts move charge from anions to cations, so they compare only between sites with like neighbours, and to about 0.03 electron. In our tests an imbalance of under 0.2 electron followed the gradient poorly.", "At Zn, Mn, S1 and S2, a coarser mesh of k-points may change the gradient by up to a quarter, or by 0.04 × 10²¹ V/m² where it is small.", "Where the asymmetry is near 1, Vzz's sign and axis say little."]}, "run_times": {"this_property": ["r²SCAN single point with electric field gradients, 2 runs (14 atoms, spin-polarised): 26 s (7×7×7 k-mesh) and 48 s (9×9×9 k-mesh) on 16 vCPUs (AMD EPYC).", "r²SCAN single point (14 atoms, 384 k-points, spin-polarised): 35 s on 16 vCPUs (AMD EPYC).", "Together these used 29 vCPU-minutes."]}}